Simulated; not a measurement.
{"formula": "LuAl3", "space_group": "Pm-3m", "property": "plasma frequency and Fermi velocity", "method": {"name": "r²SCAN", "program": "The DFT code and BoltzTraP2 26.3.1", "known_error": "In our tests on 28 metals, its plasma frequencies missed the measured ones by 13% in the median and were mostly too high, most of all in the magnets Fe and FeSn, at 1.7 and 2.6 times the measured."}, "notes": ["BoltzTraP2 interpolated the bands from 110 irreducible k-points. The sums over the Fermi surface are at 300 K, without spin–orbit coupling. The plasma frequency is Drude's, unscreened. All electrons are taken to have one mean free path λ, which isn't calculated. Correlations that make electrons heavier are left out."], "caution": "The crystal's structure or ground state is in some doubt; see the notes after the results.", "structure": {"cell": {"a": 4.159}, "sites": [["Lu", "1a", 0, 0, 0], ["Al", "3c", 0, 0.5, 0.5]], "relaxed_in": "r²SCAN", "starting_structure": "a calculated one from the Materials Project"}, "values": {"plasma_frequency_eV": 6.31, "rms_fermi_velocity_1e5_m_per_s": 10.2, "resistivity_times_mean_free_path_1e-16_ohm_m2": 13.4}, "ground_state": {"method": "r²SCAN", "program": "dft", "energy_above_hull_meV_per_atom": 0, "magnetic_order": "none"}, "notes_on_the_results": {"notes": ["On their own k-mesh, these sums have 0.26 states per eV and atom at the Fermi level.", "The remaining notes are on the crystal's structure and ground state.", "Learned potentials relaxed some other structures of this formula and put them higher, and DFT didn't calculate them, so one may still be lower."]}, "run_times": {"this_property": ["r²SCAN single point with band energies, 3 runs (4 atoms, 686 k-points): from 7 s (bands at 110 k-points) to 19 s (bands at 320 k-points) on 4 vCPUs, summing to 39 s.", "BoltzTraP2, band interpolation and Boltzmann transport, 2 runs (4 atoms, 2 bands): 7 s (56 irreducible k-points) and 8 s (110 irreducible k-points) on 4 vCPUs (Intel Xeon).", "Together these used 3.6 vCPU-minutes."]}}